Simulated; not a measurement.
{"formula": "AcRhSnO6", "space_group": "P-31c", "property": "Mössbauer parameters", "of": {"nucleus": "119Sn"}, "method": {"name": "r²SCAN", "program": "dft", "known_error": "In our tests its isomer shifts missed 27 measured ones by 0.12 mm/s on average, and its splittings were typically a quarter off, and too large for tin(II)."}, "notes": ["The parameters are for atoms at rest. Velocities are for the γ ray of 23.87 keV. The splitting has the sign of eQVzz, for the excited level's tabulated quadrupole moment Q of −132 mb (Stone, IAEA, INDC(NDS)-0833, 2021).", "The hyperfine field rests on the calculated magnetic order, leaves out its orbital and dipolar parts, and isn't given as a value. At Sb in Pd₂MnSb it was 15% too large (Phys. Rev. C 13, OSTI 7362589).", "The isomer shift is against CaSnO₃ or SnO₂, from the density at the nucleus by a straight line that is fitted to the measured shifts of 27 sites. How well it ranks similar crystals hasn't been tested.", "Spin–orbit coupling is left out, which can move the gradients at and beside Sn. In our tests it moved some heavy elements' by next to nothing, and Bi's in Bi₂Se₃ by over half.", "The gradients are those of the magnetic state, whose order, uneven filling of the orbitals or slight distortion can give a site a gradient or an asymmetry that the structure's symmetry forbids.", "The remaining notes are on the crystal's structure and ground state.", "Without a U, r²SCAN can turn an insulating oxide or halide with moments into a metal.", "The magnetic orders were compared without spin–orbit coupling, which is strong on Rh, and can change which is lowest.", "r²SCAN can give a metal moments that are too large, or that the real one lacks, and can choose the wrong order."], "caution": "The crystal's structure or ground state is in some doubt; see the notes after the results.", "structure": {"cell": {"a": 5.316, "c": 10.703}, "sites": [["Rh", "2c", "1/3", "2/3", 0.25], ["Ac", "2b", 0, 0, 0], ["Sn", "2d", "2/3", "1/3", 0.25], ["O", "12i", 0.0147, 0.3834, 0.1456]], "relaxed_in": "r²SCAN", "starting_structure": "a calculated one from the Alexandria database"}, "values": {"sites": {"Sn": {"isomer_shift_mm_per_s": 0.29, "quadrupole_splitting_mm_per_s": -0.35, "Vzz_1e21_V_per_m2": 4.26, "asymmetry": 0, "Vzz_axis": "along c", "contact_hyperfine_field_T": null}}}, "ground_state": {"method": "r²SCAN", "program": "dft", "energy_above_hull_meV_per_atom": 81, "magnetic_order": "ferromagnetic", "kind_of_order_is_decided_in_this_method": false}, "notes_on_the_results": {"notes": ["At Sn the calculation gives a contact hyperfine field of −6.3 T, counted as positive along the crystal's net spin moment.", "By Löwdin's projections, Sn's valence shell holds 0.84 s and 1.46 p electrons, of which the p orbital along the axis of Vzz holds 0.46 electrons, and the two across it 0.50 each on average. These counts move charge from anions to cations, so they compare only between sites with like neighbours, and to about 0.03 electron. In our tests an imbalance of under 0.2 electron followed the gradient poorly. In a few test crystals an s electron was worth about +3.6 mm/s of shift, and a p electron −0.4.", "The remaining notes are on the crystal's structure and ground state.", "The magnetic order is undecided, since the lowest states are too close to rank with confidence.", "The Rh ions lie on a symmetry axis and, by a rough count from the net moment, may have their d level partly filled, and no run started from a Jahn–Teller distortion that alternates from ion to ion. So r²SCAN could have missed a gap that needs such a distortion, or an order of the orbitals or charges."]}, "run_times": {"this_property": ["r²SCAN single point with electric field gradients, 2 runs (18 atoms, spin-polarised): 52 s (500 k-points) and 63 s (726 k-points) on 16 vCPUs (Intel Xeon).", "r²SCAN single point (18 atoms, 600 k-points, spin-polarised): 54 s on 16 vCPUs (Intel Xeon).", "Together these used 45 vCPU-minutes."]}}